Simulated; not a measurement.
{"step": "chd* → cyclo[CH2CHCHCHCHCH]* + H*", "covered_by": "CO*, 12 in the cell, or 10.7 a nm²", "abbreviations": {"chd": "1,3-cyclohexadiene, C6H8"}, "face": "Mo(110)", "about": "Part of a network of reactions for the thermal atomic layer deposition of Mo on itself. The slab was cut from the crystal at rev-vdW-DF2's lattice (a = 3.149 Å), and is 6.7 Å thick, with its lowest 50% of atoms held. In rev-vdW-DF2's tests of this slab with Cl, CO and an adatom, a finer k-mesh than the energies' moved an energy of adsorption by up to 0.03 eV (1.5%), a wider cell (where the site was the same) by 0.02 eV (0.8%), and more held layers by 0.02 eV (0.9%), where the percentages are of those energies' mean size. ", "method": "Plane-wave PAW DFT in our DFT code. rev-vdW-DF2 made the structures and vibrations, from starts that learned potentials proposed, and r²SCAN+rVV10, optB88-vdW and RPBE are single points on those structures. optB88-vdW is close kin to rev-vdW-DF2, so their agreement shows little. RPBE has no dispersion, so it binds large fragments too weakly, to the slab and to each other. A star marks what is adsorbed. Energies are electronic, with no zero-point energy unless they say so. PET-MAD ran with D3 dispersion. The slab is Mo64, with its lowest 32 atoms held, in a cell of 1.12 nm² by 25 Å, with a dipole correction. Its k-mesh is 2×2 shifted for structures and 3×3 for energies, which are extrapolated from a Gaussian smearing of 0.2 eV. Each energy had a search for lower electronic states. rev-vdW-DF2's also tested for a magnet, and the other methods have spin only where it found one. In a bond or a structure the slab's atoms are marked (s) and the layer's (l), and z is from the slab's highest atom under the layer alone. Atoms count as bonded within 1.22 times the sum of their covalent radii plus 0.1 Å, and hollows of different stacking aren't told apart. Wavenumbers are with the slab held still, so by the reduced mass the stretch of a bond to one of its atoms is too low, by up to about half where that atom is much the lighter. The layer is held still too, so the stretch of a heavy atom's bond to one of its light atoms can be several times too low. The layer's copies are spectators, and whatever the equation names is added to them. Every structure has that same count, which stay whole on the slab but are arranged anew, and its energy is taken against the layer alone, as its own search arranged it, which needn't be the lowest way. What is added can squeeze the spectators into the rest of a small cell, which can cost more than on a wide face at this coverage. Only a metal atom that is added, bare or in a complex, may bond to spectators, and not if one of its ligands is their like. Any other bond to one counts as another species, and so as another step. Whether such a layer would form, or last at a process's temperature, isn't tested here. Each reactant and product is at its lowest found, in a cell of its own with the whole layer.", "the_layer_alone_in_rev-vdW-DF2": {"copies_by_their_bonds": {"C to 1 Mo": 8, "C to 3 Mo": 4}}, "search": "The learned potential PET-MAD began 18 scans and 40 guesses with the bonds half made, tried tops in 64 further arrangements of the spectators, and refined the lowest. DFT tried 3 of its lowest paths, and a lower one may exist. Moves between sites, of the spectators too, are taken to be faster than the step.", "known_errors": ["Against 15 barriers of small molecules on Ru, Rh, Ir and NiAl, derived from measurements (three are those of functionals that match molecular beams, one of them RPBE), the mean absolute error was 0.41 eV (46% of the mean size) in rev-vdW-DF2, 0.50 (55%) in r²SCAN+rVV10, 0.35 (39%) in optB88-vdW and 0.16 (18%) in RPBE. On average rev-vdW-DF2 put the 7 from the gas 0.56 eV (77%) too low, the 5 splittings on the surface 0.29 eV (31%) too low and the 3 recombinations 0.28 eV (22%) too high. In rev-vdW-DF2, 29 differences between them of over 0.2 eV (0.87 on average) were 58% off, and 86% had the right sign. So rev-vdW-DF2 missed our pass mark (0.2 eV and 25%, with differences under 50% off and 85% right in sign). RPBE met it. Trends between faces are barely tested. No measured case had a halogen, a precursor or a large ligand, or was on Mo or a silicide.", "That check is of clean faces. Among spectators only two values were checked, water's binding among O on Ru and CO's barrier to burning among O on Rh (with 0.44 of a layer, against the measured 0.5), and the mean absolute error was 0.18 eV (20% of the mean size) in rev-vdW-DF2, 0.33 (37%) in r²SCAN+rVV10, 0.18 (21%) in optB88-vdW and 0.27 (30%) in RPBE. These are too few for a pass.", "A lower arrangement may exist. A fragment that is no step's reactant has seldom had such a start.", "Of 161 random states and tops on covered faces, a search twice as long from another seed found one lower by over 0.1 eV for 29 (18%), by 1.12 eV at most, and only a higher one for 25. It found one for 1 of the 2 that had none.", "In 14 random cases with no spin in the narrower cells, VASP's r²SCAN+rVV10 gave the saddles' heights over their two ends within 0.008 eV of this program's on average (1.0% of their mean size), and 0.04 eV at worst."], "outcome": "The top is a saddle that was converged on DFT's forces, with a negative curvature along its mode. DFT relaxations from its two sides gave the structures before and after it. Those could stop at 0.05 eV/Å, so either may be a shelf and no true minimum.", "top_above_the_reactants_eV": {"covered": {"rev-vdW-DF2": 0.51, "r²SCAN+rVV10": -0.03, "optB88-vdW": 1.14, "RPBE": 3.48, "range": "3.51 eV, 272% of their mean size (1.17 eV without RPBE)"}, "clean": {"rev-vdW-DF2": 0.24, "r²SCAN+rVV10": 0.27, "optB88-vdW": 0.27, "RPBE": 0.29}}, "top_above_the_free_molecule_eV": {"covered": {"rev-vdW-DF2": -0.05, "r²SCAN+rVV10": -0.63, "optB88-vdW": 0.43, "RPBE": 3.55, "range": "4.18 eV, 359% of their mean size (1.06 eV without RPBE)", "signs": "differ"}, "clean": {"rev-vdW-DF2": -2.43, "r²SCAN+rVV10": -2.77, "optB88-vdW": -2.18, "RPBE": -0.71}}, "rise_of_the_top_from_the_clean_face_eV": {"rev-vdW-DF2": 2.38, "r²SCAN+rVV10": 2.14, "optB88-vdW": 2.61, "RPBE": 4.27, "range": "2.13 eV, 75% of their mean size (0.47 eV without RPBE)", "signs": "agree"}, "rates": {"about": "By transition-state theory, at kT/h over the highest in free energy of the top and the two sides, with no tunnelling, diffusion or count of equivalent paths. Where two fragments meet, a constant is per site, and is to be multiplied by both coverages. The adsorbate's atoms vibrate harmonically on a rigid slab, with imaginary modes and those under 50 cm⁻¹ raised to that, which understates the entropy of what is loosely bound. They leave out the layer's own vibrations and the entropy of its arrangements. The products apart have no energy here, so no rise to them is counted.", "°C": [200, 300, 400], "forward": {"rev-vdW-DF2_zero_point_change_to_the_top_eV": -0.11, "rev-vdW-DF2_prefactor_over_the_top_at_300_°C_per_s": "1.0e+10", "log10_rate_constant_per_s": {"rev-vdW-DF2": [5.8, 6.5, 7.0], "r²SCAN+rVV10": [11.5, 11.2, 11.0], "optB88-vdW": [-0.9, 0.9, 2.3], "RPBE": [-25.9, -19.7, -15.3], "range": [37.4, 30.9, 26.3], "range_without_RPBE": [12.4, 10.3, 8.7]}}, "from_the_gas": {"about": "Of an ideal gas that is trapped at every collision, and then either leaves or takes this step, on 15 sites a nm². It assumes a free way to where the path begins, which may be a ready hole in the layer, so the real chance may be orders of magnitude lower.", "collisions_per_site_and_s_at_10_Pa": [9000.0, 8200.0, 7600.0], "log10_chance_per_collision_if_the_way_in_is_free": {"rev-vdW-DF2": [-4.8, -4.9, -5.0], "r²SCAN+rVV10": [0.0, -0.2, -0.7], "optB88-vdW": [-10.0, -9.2, -8.6], "RPBE": [-43.2, -36.6, -32.0], "range": [43.2, 36.4, 31.3], "range_without_RPBE": [10.0, 9.0, 7.9]}}}, "in_rev-vdW-DF2": {"apart": {"chd*": "it lies clear of the slab", "H*": "H to 3 Mo"}, "along_the_path": {"before": {"eV_against_the_top_on_the_structures_mesh": -0.25, "parting_C7–H9_Å": 1.19, "bonded": "C to 1 Mo (×3); C to 2 Mo (×2); H to 1 Mo"}, "top": {"eV_against_the_top_on_the_structures_mesh": 0.0, "parting_C7–H9_Å": 1.66, "bonded": "C to 1 Mo (×3); C to 2 Mo (×2); H to 2 Mo"}, "after": {"eV_against_the_top_on_the_structures_mesh": -0.08, "parting_C7–H9_Å": 2.17, "bonded": "C to 1 Mo (×3); C to 2 Mo (×2); H to 3 Mo"}}, "at_the_top": {"bonds_to_the_slab_Å": {"C1–Mo(s)": [2.24], "C3–Mo(s)": [2.5, 2.63], "C5–Mo(s)": [2.35, 2.39], "C7–Mo(s)": [2.35], "H9–Mo(s)": [1.8, 2.09], "C13–Mo(s)": [2.56]}, "own_bonds_Å": {"C1–C3": 1.43, "C3–C5": 1.47, "C5–C7": 1.46, "C7–C10": 1.49, "C1–C13": 1.43, "C10–C13": 1.51}, "bader_charge_e": -0.57, "bader_charges_e": {"C1": -0.19, "C3": -0.26, "C5": -0.3, "C7": -0.13, "C10": 0.06, "C13": -0.19}, "work_function_eV": {"the_layer_alone": 6.63, "with_it": 6.17}, "wavenumbers_cm-1": "647i 178 182 201 229 284 302 324 424 463 531 546 585 768 795 840 868 883 928 946 975 1014 1074 1087 1138 1163 1167 1269 1298 1333 1358 1373 1393 1430 1660 2849 3026 3071 3106 3117 3138 3146", "to_the_nearest_spectators_Å": ["H2–O(l) 1.99", "H4–O(l) 2.07", "H12–O(l) 2.15"], "structure_Å": "C1 0.00 0.00 2.29; H2 0.50 -0.85 2.73; C3 0.82 1.14 2.01; H4 1.82 1.08 2.44; C5 0.20 2.47 1.93; H6 0.82 3.32 2.24; C7 -1.19 2.61 2.37; H8 -1.41 3.57 2.84; H9 -2.46 2.81 1.32; C10 -1.81 1.45 3.06; H11 -1.40 1.42 4.10; H12 -2.88 1.59 3.18; C13 -1.42 0.15 2.41; H14 -1.91 -0.73 2.83; Mo(s) -0.40 -0.17 0.09; Mo(s) 1.42 2.37 -0.08; Mo(s) -1.25 2.45 0.03; Mo(s) -4.01 2.38 -0.02; O(l) 2.12 -2.01 2.79; O(l) 3.75 0.38 2.75; O(l) -4.41 0.10 2.91"}}, "notes": ["chd* is bound differently on the clean face (C to 2 Mo (×2); C to 1 Mo (×2); H to 1 Mo (×2); C to 3 Mo), so the two faces' values are of unlike states.", "Where a top lies below the reactants or the products, the barrier is only the rise to the higher of those."], "doubts": ["The barrier to getting through the layer from the gas has no estimate here, and may be what limits this step."], "run_times": ["a search for a fragment's layers with the learned potential PET-MAD (104 atoms): 2,762 s on 16 vCPUs (AMD EPYC).", "anneals by molecular dynamics, and relaxations with a learned potential, and not DFT (88 atoms): 91 s on one shared H100.", "relaxations with a learned potential, and not DFT (88 atoms): 1 s on one shared H100.", "rev-vdW-DF2 relaxation of a slab in our DFT code, 4 runs (88 atoms): 81 to 189 s each on 16 vCPUs (AMD EPYC).", "rev-vdW-DF2 single point on a slab in our DFT code, with a search for lower electronic states, 4 runs (88 to 102 atoms): 43 to 669 s each on 16 vCPUs (AMD EPYC, Intel Xeon).", "a search for a fragment's poses with the learned potential PET-MAD (78 atoms): 209 s on 16 vCPUs (AMD EPYC).", "a search for a step's saddles with the learned potential PET-MAD, 2 runs (78 to 102 atoms): 297 to 1,083 s each on 16 vCPUs (AMD EPYC).", "a search for a fragment's poses among spectators with the learned potential PET-MAD (102 atoms): 715 s on 16 vCPUs (Intel Xeon).", "rev-vdW-DF2 search for a saddle and its ends in our DFT code, with the learned potential PET-MAD choosing the steps (102 atoms): 2,330 s on 16 vCPUs (Intel Xeon).", "r²SCAN+rVV10 single point on a slab in our DFT code, with a search for lower electronic states, 2 runs (88 to 102 atoms): 214 to 221 s each on 16 vCPUs (AMD EPYC).", "optB88-vdW single point on a slab in our DFT code, with a search for lower electronic states, 2 runs (88 to 102 atoms): 65 to 129 s each on 16 vCPUs (AMD EPYC, Intel Xeon).", "RPBE single point on a slab in our DFT code, with a search for lower electronic states, 2 runs (88 to 102 atoms): 53 to 62 s each on 16 vCPUs (AMD EPYC).", "rev-vdW-DF2 force constants of an adsorbate by finite differences in our DFT code, 3 runs (102 atoms): 735 to 974 s each on 16 vCPUs (Intel Xeon)."]}